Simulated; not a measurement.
{"formula": "Ti2Nb3Pd", "space_group": "P-1", "property": "magnetic ground state among collinear orders", "method": {"name": "r²SCAN", "program": "dft", "known_error": "On metals with no moment on V to Ni or in an f shell in our tests, it told rightly whether a magnet has a net moment or is an antiferromagnet in 4 of 7, gave moments to 7 of 18 that have no magnetic order, and made weak magnets' moments several times too large. Its competing phases and elements may have used any of our builds. Put on one zero, their energies agreed within 0.13 meV per atom in nine of ten, but about one magnetic run in fifty ended in another state."}, "notes": ["The moments are spins alone, and a site's is that within a sphere whose radius is about 0.4 of its atom's shortest bond.", "A label such as Ti1 counts that element's sites, in the structure's order."], "caution": "Some of these results are doubtful; see the notes after them.", "structure": {"cell": {"a": 2.804, "b": 7.936, "c": 9.579, "alpha": 106.37, "beta": 95.22, "gamma": 90.75}, "sites": [["Ti", "2i", 0.1343, 0.3781, 0.3785], ["Ti", "2i", 0.2159, 0.955, 0.6204], ["Nb", "2i", 0.0431, 0.7947, 0.131], ["Nb", "2i", 0.2916, 0.5436, 0.8752], ["Nb", "2i", 0.3768, 0.1258, 0.1339], ["Pd", "2i", 0.4626, 0.7108, 0.3838]], "relaxed_in": "r²SCAN", "starting_structure": "a calculated one from the Alexandria database"}, "values": {"magnetic_order": "ferrimagnetic", "kind_of_order_is_decided_in_this_method": false, "net_moment_μB_per_formula_unit": 0.1, "magnetisation_T": 0.012, "site_moments_μB": {"Ti1": 0.54, "Ti2": -0.46}, "spin_polarisation_at_fermi_level_percent": -1, "list_of_orders": [{"order": "the ground state's order (spins opposed in none of the Ti1–Ti1 pairs at 2.76 Å and all of the Ti1–Ti2 pairs at 2.80 Å)", "energy_meV_per_magnetic_atom": -7.1}, {"order": "spins opposed in all of the Ti1–Ti1 pairs at 2.76 Å and all of the Ti1–Ti2 pairs at 2.80 Å (0.3 μB on Ti)", "energy_meV_per_magnetic_atom": -4.8}, {"order": "no moments", "energy_meV_per_magnetic_atom": 0}]}, "ground_state": {"method": "r²SCAN", "program": "dft", "energy_above_hull_meV_per_atom": 92}, "notes_on_the_results": {"notes": ["Another order lies about as low in the rougher runs, and the net moment is small, so the kind of order isn't decided.", "By their coarse meshes of k-points, the list's energies can be several meV off.", "The polarisation is averaged over about 0.1 eV, and is negative since it favours the minority spin.", "Spins are parallel out to 2.78 Å, and opposed in all of the Ti1–Ti2 pairs at 2.81 Å and in none of the Ti1–Ti1 pairs at 3.14 Å. DFT often gives a metal weak moments that the real one lacks, so this one's may not be real.", "This is the lowest state found from 13 collinear starts. The list's distances and energies, per Ti, are from rougher runs with fewer k-points, on the structure relaxed from parallel spins. With the two compared states relaxed and with the full k-points, this state lies 10.9 meV per Ti below the state without moments."]}}